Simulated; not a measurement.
{"property": "how strain changes a hop's barrier", "host": "silicon", "formula": "Si", "defect": "an interstitial Mg", "symbol": "Mg_i", "method": "Plane-wave PAW DFT, in a supercell of 256 sites with one k-point away from Γ, Gaussian smearing of 0.01 eV and no symmetry, at 0 K and without vibrations, dispersion or spin–orbit coupling. The starts are the lowest form and the highest saddle of the lowest path for long-range travel that a search with elastic bands had found in r²SCAN, without strain and with an older build. r²SCAN relaxed the atoms to 0.005 eV/Å without strain, and to 0.01 at each strain of the series. The saddle, to twice those forces, came from a minimum-mode search that tested its curvature and order once but not its ends, and was mostly followed by relaxations across that mode and our own Newton steps along it. HSE06 and PBEsol each moved the atoms again, without strain. Each method has its own lattice and elastic constants, and its cutoff's middle is 450 eV in r²SCAN, 390 eV in HSE06 and 390 eV in PBEsol. Each relaxed cell was searched for lower electronic states. A strained one starts from the unstrained structure and magnetic order, so another form may come lower under strain. Dipoles come from the stress less the perfect supercell's, averaged over the defect's own symmetry. Charged formation energies have Kumagai and Oba's correction, with r²SCAN's static permittivity and its slope in the strain. Their dipoles take the band edge's own slope, in place of the program's estimated offset. A barrier is a plain difference of energies.", "known_error": "This kind missed its check against measurements. The main methods missed five measured migration volumes, all small, by 93% of their mean size on average. Only one was in a host with a gap, germanium, where r²SCAN has the right sign but over twice the size. No saddle's anisotropy was checked. A migration volume can depend on the supercell's size, mostly in oxides and Ge. In r²SCAN a larger supercell changed 13 of 77 migration volumes by over 10% and 0.5 Å³, with a median of 19% among those. Ten of them were among the 32 in oxides, and two among the five in Ge.", "definitions": "Strain and stress are positive in tension. The conventional cell's a lies along x and its b in the plane of x and y, and tensors are listed as xx, yy, zz, yz, xz and xy. The elastic dipole is minus the formation energy's slope in the strain, with the atoms' chemical potentials fixed. The relaxation volume is that energy's slope in the pressure, where 1 Å³ is 6.24 meV/GPa. It's the crystal's change of volume at a fixed number of sites. An atom's listed neighbours are only its nearest, and may leave out bonds that are over about a tenth longer. A charged defect's values depend on where its electrons go, and have the Fermi level tied to the valence band's top unless they name the conduction band. Where a strain splits either edge, dipoles and slopes take its mean. The barrier is the saddle's energy over the lowest form's, which needn't lie beside it, and leaves out the defect's formation. The migration dipole is the saddle's less the mean over the lowest form's orientations, and a positive migration volume means that pressure raises the barrier. Under biaxial strain the crystal is a film on the named plane with a free face, and under uniaxial stress a bar along the named direction with free sides, both by linear elasticity. Slopes are for the printed orientation under each equivalent plane or direction. The series takes at each sign the one that lowers the energy most, as if the defect could turn, and does so for the form and the saddle separately, so it gives the easiest copy of this hop, which needn't be enough for long-range travel. The barrier's slopes hold only while a strain splits the lowest form's orientations by less than kT.", "notes": ["This charge needn't be the stable one at a given Fermi level."], "host_crystal": {"space_group": "Fd-3m", "a_b_c_Å": {"r²SCAN": [5.444, 5.444, 5.444], "HSE06": [5.439, 5.439, 5.439], "PBEsol": [5.432, 5.432, 5.432]}, "volume_per_atom_Å3": {"r²SCAN": 20.17, "HSE06": 20.11, "PBEsol": 20.04}, "bulk_modulus_GPa": {"r²SCAN": 97, "HSE06": 98, "PBEsol": 94}, "elastic_constants_in_r²SCAN_GPa": {"C11": 168, "C12": 61, "C44": 81}, "band_gap_eV": {"r²SCAN": 0.77, "HSE06": 1.14, "PBEsol": 0.47}, "gap_under_pressure_meV_per_GPa": {"r²SCAN": -17.7, "HSE06": -17.8, "PBEsol": -18.8}}, "lowest_form": {"charge": 2, "net_spin_μB": 0, "structure_in_r²SCAN": {"point_group_within_0.04_Å": "-43m", "in_words": "One Mg lies between the sites, with 4 Si at 2.50 Å and 6 Si at 2.78 Å.", "nearest_atoms_Å": ["Mg 0.00 0.00 0.00", "Si -1.45 -1.45 1.45", "Si 1.45 1.45 1.45", "Si 1.45 -1.45 -1.45", "Si -1.45 1.45 -1.45", "Si 0.00 0.00 -2.78", "Si 0.00 -2.78 0.00", "Si 2.78 0.00 0.00", "Si -2.78 0.00 0.00", "Si 0.00 2.78 0.00", "Si 0.00 0.00 2.78"]}, "Bader_charges_and_volumes_in_r²SCAN": "Mg +1.64 e and 5.2 Å³", "elastic_dipole_eV": {"r²SCAN": [8.5, 8.5, 8.5, 0.0, 0.0, 0.0], "HSE06": [8.4, 8.4, 8.4, 0.0, 0.0, 0.0], "PBEsol": [8.3, 8.3, 8.3, 0.0, 0.0, 0.0]}, "relaxation_volume_Å3": {"r²SCAN": 14.1, "HSE06": 13.8, "PBEsol": 14.2}, "relaxation_volume_with_the_Fermi_level_at_the_conduction_band_Å3": {"r²SCAN": 8.4, "HSE06": 8.1, "PBEsol": 8.2}}, "saddle": {"charge": 2, "net_spin_μB": 0, "structure_in_r²SCAN": {"point_group_within_0.04_Å": "-3m", "in_words": "One Mg lies between the sites, with 6 Si at 2.46 Å.", "nearest_atoms_Å": ["Mg 0.00 0.00 0.00", "Si -2.22 -0.76 -0.76", "Si 0.76 2.22 -0.76", "Si -0.76 0.76 -2.22", "Si 0.76 -0.76 2.22", "Si -0.76 -2.22 0.76", "Si 2.22 0.76 0.76"]}, "Bader_charges_and_volumes_in_r²SCAN": "Mg +1.61 e and 5.6 Å³", "elastic_dipole_eV": {"r²SCAN": [11.3, 11.3, 11.3, -2.3, 2.3, 2.3], "HSE06": [11.2, 11.2, 11.2, -2.4, 2.4, 2.4], "PBEsol": [10.8, 10.8, 10.8, -2.3, 2.3, 2.3]}, "relaxation_volume_Å3": {"r²SCAN": 18.8, "HSE06": 18.3, "PBEsol": 18.5}, "relaxation_volume_with_the_Fermi_level_at_the_conduction_band_Å3": {"r²SCAN": 13.1, "HSE06": 12.6, "PBEsol": 12.5}}, "hop": {"largest_moves_between_its_ends": "Mg by (1.4, -1.4, -1.4) Å", "barrier_eV": {"r²SCAN": 1.09, "HSE06": 1.08, "PBEsol": 1.04}, "migration_dipole_eV": {"r²SCAN": [2.8, 2.8, 2.8, -2.3, 2.3, 2.3], "HSE06": [2.7, 2.7, 2.7, -2.4, 2.4, 2.4], "PBEsol": [2.5, 2.5, 2.5, -2.3, 2.3, 2.3]}, "migration_volume_Å3": {"r²SCAN": 4.7, "HSE06": 4.5, "PBEsol": 4.3}, "slopes_of_the_barrier": {"meV_per_%_of_biaxial_strain": {"(0 0 1), (0 1 0), (1 0 0)": {"r²SCAN": -36, "HSE06": -34, "PBEsol": -30}}, "meV_per_%_of_strain_under_uniaxial_stress": {"[1 1 0], [1 0 1], [0 1 -1]": {"r²SCAN": -42, "HSE06": -41, "PBEsol": -38}, "[1 -1 0], [1 0 -1], [0 1 1]": {"r²SCAN": 8, "HSE06": 9, "PBEsol": 10}}}, "classical_rates_with_an_assumed_prefactor_of_1e13_per_s": {"at_400_°C": {"log10_of_hops_per_s": {"r²SCAN": 4.9, "HSE06": 4.9, "PBEsol": 5.2}, "factor_at_1_GPa_of_pressure": {"r²SCAN": 0.61, "HSE06": 0.62, "PBEsol": 0.63}, "range_of_the_methods_in_decades": 0.4}, "at_1000_°C": {"log10_of_hops_per_s": {"r²SCAN": 8.7, "HSE06": 8.7, "PBEsol": 8.9}, "factor_at_1_GPa_of_pressure": {"r²SCAN": 0.77, "HSE06": 0.78, "PBEsol": 0.78}, "range_of_the_methods_in_decades": 0.2}}}, "agreement_of_the_methods": "Each of the defect's volumes and slopes has 3 methods. Of the 8 that aren't close to zero, they agree on every sign, and their range is a median 6% of the largest size.", "series_in_r²SCAN": {"hydrostatic_pressure": {"volume_change_%": [-1.5, 0.0, 1.5], "pressure_GPa": [1.5, 0.0, -1.4], "lowest_form": {"mean_distance_from_Mg_to_its_10_nearest_Si_Å": [2.656, 2.669, 2.682]}, "saddle": {"mean_distance_from_Mg_to_its_6_nearest_Si_Å": [2.45, 2.461, 2.472]}, "barrier_eV": [1.129, 1.086, 1.044]}, "biaxial_strain_on_(0 0 1)_unless_another_is_named": {"strain_%": [-2.0, -1.0, 0.0, 1.0, 2.0], "stress_GPa": [-3.91, -1.9, 0.0, 1.78, 3.46], "volume_change_per_unit_strain": 1.27, "lowest_form": {"mean_distance_from_Mg_to_its_10_nearest_Si_Å": [2.647, 2.658, 2.669, 2.68, 2.691]}, "saddle": {"mean_distance_from_Mg_to_its_6_nearest_Si_Å": [2.442, 2.452, 2.461, 2.47, 2.48]}, "barrier_eV": [1.153, 1.121, 1.086, 1.049, 1.011]}, "uniaxial_stress_along_[1 1 0]_unless_another_is_named": {"strain_%": [-1.0, 0.0, 1.0], "stress_GPa": [-1.76, 0.0, 1.69], "volume_change_per_unit_strain": 0.59, "lowest_form": {"mean_distance_from_Mg_to_its_10_nearest_Si_Å": [2.664, 2.669, 2.674]}, "saddle": {"direction": ["[1 -1 0]", null, "[1 1 0]"], "mean_distance_from_Mg_to_its_6_nearest_Si_Å": [2.459, 2.461, 2.468]}, "barrier_eV": [1.076, 1.086, 1.045]}}, "run_times": ["r²SCAN relaxation and search for lower states of the perfect supercell, in the DFT code (256 atoms): 158 s on 16 vCPUs (AMD EPYC).", "r²SCAN relaxation and search for lower states, in the DFT code (257 atoms): 122 s on 16 vCPUs (AMD EPYC).", "r²SCAN relaxations and searches for lower states under strain of the perfect supercell, in the DFT code, 4 runs (256 atoms): 170 to 331 s each on 16 vCPUs (AMD EPYC).", "r²SCAN relaxations and searches for lower states under strain, in the DFT code (257 atoms): 769 s on 16 vCPUs (AMD EPYC).", "r²SCAN saddle search and search for lower states, in the DFT code (257 atoms): 430 s on 16 vCPUs (AMD EPYC).", "r²SCAN saddle searches and searches for lower states under strain, in the DFT code (257 atoms): 1,112 s on 16 vCPUs (AMD EPYC).", "HSE06 relaxation and search for lower states of the perfect supercell, in the DFT code (256 atoms): 30 s on one H200.", "HSE06 relaxation and search for lower states, in the DFT code (257 atoms): 34 s on one H200.", "HSE06 saddle search and search for lower states, in the DFT code (257 atoms): 41 s on one H200.", "PBEsol relaxation and search for lower states of the perfect supercell, in the DFT code (256 atoms): 60 s on 16 vCPUs (AMD EPYC).", "PBEsol relaxation and search for lower states, in the DFT code (257 atoms): 72 s on 16 vCPUs (AMD EPYC).", "PBEsol saddle search and search for lower states, in the DFT code (257 atoms): 77 s on 16 vCPUs (AMD EPYC)."]}